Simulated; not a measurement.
{"material": "W(110) on Nb₂O₅(100) (B-type pentoxide structure)", "family": "metal films on oxides and halides", "design": {"metal": "W(110)", "substrate": "Nb2O5(100)"}, "interface": "W(110) on Nb₂O₅(100) (B-type pentoxide structure)", "metal_structure": "bcc", "model": "A clean film on a clean face, at 0 K. It is strained to a common cell with at least six of its atoms to a layer, and never to a smaller one or a multiple of that, even where the two lattices match, so it usually meets the face at many different sites. The work of adhesion is the work to part them, or twice the metal's surface energy if that is less. The contact angle follows from it by the Young–Dupré equation.", "method": "r²SCAN+rVV10 with PAW at 450 eV, in the DFT code. The learned potential PET-MAD searched for the face's reconstruction and the film's placing, and DFT relaxed the lowest that it found, with the ceramic's lower half held and the film's outer layers rigid. There is no dipole correction. Each material's crystal and surface energy, and an insulator's band edges, were calculated once beforehand, and aren't among this design's timed runs.", "check_against_measurements": {"summary": "The work of adhesion was compared with published wetting, mostly read at second hand (Harding 1970, Ogino 1973, Li 1992, Gladkikh 2015, and others). Nearly all is of liquid drops, whose works were divided by 0.78, the median ratio of the liquids' measured tensions to the calculated surface energies. On 46 pairs, changes were 0.73 J/m² off, against 0.84 for predicting none, but changes of substrate alone were no better than predicting none, and Fe, Co and Ni on silica came out about 1 J/m² too low. So the least change is supported only for a change of metal. A single contact angle, fitted to all pairs, does better, at 0.60. Pairs that reacted in the laboratory were left out, though some are allowed here, such as Ti on MgO. The angle was not scored, and the height and the barrier are unchecked. Three pairs that were found later, on Y₂O₃ and BaTiO₃, were missed by 0.4 to 0.6 J/m², and leave those figures nearly as they are. Only 16 of the listed crystals were compared, so the rest are unchecked, as are films of Sb, Bi and compounds.", "properties": {"work of adhesion": {"bar": "missed, with an error in a change of 0.73 J/m² where at most 0.45 was allowed, and 73% of signs right where 80% were needed", "least_change_taken_as_resolved": "0.8 J/m²"}}, "failed": {"a work of adhesion's change between two substrates": "an error in a change of 0.68 J/m², against a bar of 0.45 and 0.60 for predicting no change"}}, "warnings": ["A barrier below about 1 eV may be no barrier at all, since r²SCAN's Fermi level stops near its own conduction edge, which lies up to 0.8 eV below HSE06's.", "There is no Hubbard U, and no spin unless the metal is a magnet, so electrons that pass to the oxide's cations are poorly described."], "work_of_adhesion_J_per_m2": 2.41, "work_to_part_J_per_m2": 2.41, "work_to_part_before_sides_relax_J_per_m2": 3.87, "work_to_part_by_PET_MAD_J_per_m2": 1.67, "given_back_as_sides_relax_J_per_m2": {"film": 0.12, "ceramic": 1.34}, "contact_angle_degrees": 113, "metal_surface_energy_J_per_m2": 3.91, "ceramic_surface_energy_mean_of_both_faces_J_per_m2": 1.17, "first_layer_above_highest_ceramic_atom_angstrom": 1.45, "first_layer_to_nearest_ceramic_atom": {"W–O": {"least_angstrom": 2.01, "mean_angstrom": 2.09, "film_atoms": 11, "film_atoms_near_the_least": 11, "near_means_within_angstrom": 0.35}, "W–Nb": {"least_angstrom": 2.67, "mean_angstrom": 3.05, "film_atoms": 11, "film_atoms_near_the_least": 4, "near_means_within_angstrom": 0.35}}, "in_the_top_angstrom_of_a_cell_of_the_bare_face": "4 O and 2 Nb", "area_angstrom2": 81.0, "film_principal_strains": [0.0584, -0.015], "angle_as_laid_between_film_shortest_in_plane_bond_and_face_shortest_repeat_degrees": 10.8, "k_mesh": [5, 2, 1], "electron_barrier_with_HSE06_edges_eV": 0.91, "ceramic_HSE06_gap_on_its_mesh_eV": 4.18, "barrier_range_over_the_middle_atoms_eV": 0.67, "barrier_definition": "The bulk's HSE06 conduction edge, lined up on the electrostatic potential at the slab's middle atoms, less the slab's r²SCAN+rVV10 Fermi level. The range is the span of those atoms' line-ups. That span is between single sites of a thin, relaxed slab, and isn't the mean's error. In 173 test designs the innermost atoms alone moved the mean by at most about 0.25 eV.", "bulk_HSE06_and_r2SCAN_edges_seconds_on_16_CPUs": 34, "crystals": ["Nb₂O₅ is indexed in C2/c, with a = 12.775 Å, b = 4.868 Å, c = 5.549 Å, β = 105.1°, as DFT relaxed it. It started from the Crystallography Open Database's entry 1528678, which PET-MAD relaxed first."], "structure_relaxed_by_PET_MAD": {"cell_angstrom": [[0.0, 5.549, 0.0], [-14.604, 0.0, 0.0], [0.0, 0.0, 30.812]], "elements": ["O", "O", "O", "O", "O", "O", "Nb", "Nb", "Nb", "Nb", "Nb", "Nb", "O", "O", "O", "O", "O", "O", "O", "O", "O", "O", "O", "O", "O", "O", "O", "O", "O", "O", "Nb", "Nb", "Nb", "Nb", "Nb", "Nb", "O", "O", "O", "O", "O", "O", "O", "O", "O", "O", "O", "O", "Nb", "Nb", "Nb", "Nb", "Nb", "Nb", "O", "O", "O", "O", "O", "O", "O", "O", "O", "O", "O", "O", "O", "O", "O", "O", "O", "O", "Nb", "Nb", "Nb", "Nb", "Nb", "Nb", "O", "O", "O", "O", "O", "O", "W", "W", "W", "W", "W", "W", "W", "W", "W", "W", "W", "W", "W", "W", "W", "W", "W", "W", "W", "W", "W", "W", "W", "W", "W", "W", "W", "W", "W", "W", "W", "W", "W", "W", "W", "W", "W", "W", "W", "W", "W", "W", "W", "W"], "positions_angstrom": [[-5.029, 3.456, 5.5], [-0.161, 3.456, 5.5], [-9.897, 3.456, 5.5], [-9.573, 0.683, 5.501], [-4.705, 0.683, 5.501], [-14.441, 0.683, 5.501], [-8.656, 4.612, 6.29], [-3.788, 4.612, 6.29], [-13.524, 4.612, 6.29], [-5.95, 1.837, 6.291], [-1.082, 1.837, 6.291], [-10.818, 1.837, 6.291], [-7.414, 3.198, 6.31], [-2.546, 3.198, 6.31], [-12.282, 3.198, 6.31], [-7.188, 0.423, 6.31], [-2.32, 0.423, 6.31], [-12.056, 0.423, 6.31], [-5.371, 1.952, 8.089], [-0.503, 1.952, 8.089], [-10.239, 1.952, 8.089], [-9.233, 4.726, 8.088], [-4.365, 4.726, 8.088], [-14.102, 4.726, 8.088], [-7.579, 1.088, 9.42], [-2.711, 1.088, 9.42], [-12.448, 1.088, 9.42], [-7.025, 3.862, 9.42], [-2.157, 3.862, 9.42], [-11.893, 3.862, 9.42], [-6.05, 2.398, 9.815], [-1.182, 2.398, 9.815], [-10.918, 2.398, 9.815], [-8.554, 5.172, 9.814], [-3.686, 5.172, 9.814], [-13.422, 5.172, 9.814], [-5.218, 0.518, 10.628], [-0.35, 0.518, 10.628], [-10.087, 0.518, 10.628], [-9.386, 3.292, 10.628], [-4.518, 3.292, 10.628], [-14.254, 3.292, 10.628], [-6.934, 2.224, 11.773], [-2.07, 2.227, 11.762], [-11.826, 2.221, 11.712], [-7.647, 5.016, 11.781], [-2.761, 5.009, 11.76], [-12.528, 5.02, 11.714], [-6.147, 0.374, 12.624], [-1.223, 0.336, 12.508], [-10.979, 0.35, 12.539], [-8.483, 3.137, 12.554], [-3.653, 3.119, 12.495], [-13.352, 3.111, 12.435], [-5.14, 4.439, 12.992], [-0.244, 4.428, 12.935], [-10.046, 4.417, 12.919], [-9.466, 1.66, 12.909], [-4.56, 1.636, 12.913], [-14.304, 1.653, 12.94], [-7.954, 3.526, 14.344], [-3.007, 3.427, 14.326], [-12.517, 3.638, 14.14], [-6.627, 0.841, 14.419], [-1.772, 0.543, 14.414], [-11.593, 0.838, 14.311], [-9.177, 5.644, 15.288], [-4.284, 5.929, 15.499], [-14.06, 5.057, 16.555], [-4.742, 2.967, 16.535], [-0.108, 2.472, 15.518], [-9.911, 2.635, 16.48], [-8.568, 3.995, 16.13], [-3.526, 4.302, 15.888], [-13.122, 3.489, 15.879], [-5.889, 1.307, 16.182], [-0.813, 0.803, 16.01], [-10.702, 0.834, 16.034], [-7.187, 2.742, 16.674], [-2.131, 1.511, 17.204], [-12.432, 1.903, 16.65], [-7.256, 5.535, 17.032], [-1.833, 4.458, 16.693], [-11.551, 4.715, 16.582], [-12.72, 7.555, 18.647], [-11.261, 4.94, 18.593], [-9.919, 7.99, 18.613], [-15.323, 7.118, 18.84], [-13.99, 4.614, 18.661], [-18.008, 6.495, 18.735], [-16.651, 4.085, 18.682], [-20.574, 5.817, 18.709], [-19.264, 8.943, 18.612], [-23.273, 5.489, 18.671], [-21.934, 8.402, 18.709], [-11.972, 9.017, 20.835], [-10.66, 6.5, 20.843], [-9.32, 3.961, 20.851], [-14.631, 8.568, 20.895], [-13.287, 5.994, 20.858], [-17.325, 8.016, 20.886], [-15.971, 5.495, 20.884], [-19.961, 7.472, 20.882], [-18.622, 4.955, 20.892], [-22.602, 6.959, 20.873], [-21.28, 4.408, 20.885], [-12.647, 7.498, 23.076], [-11.319, 4.975, 23.076], [-9.991, 8.002, 23.076], [-15.302, 6.993, 23.076], [-13.974, 4.471, 23.076], [-17.957, 6.489, 23.076], [-16.63, 3.967, 23.076], [-20.613, 5.984, 23.076], [-19.285, 9.011, 23.076], [-23.268, 5.48, 23.076], [-21.94, 8.506, 23.076], [-11.983, 9.011, 25.312], [-10.655, 6.489, 25.312], [-9.327, 3.967, 25.312], [-14.638, 8.506, 25.312], [-13.31, 5.984, 25.312], [-17.294, 8.002, 25.312], [-15.966, 5.48, 25.312], [-19.949, 7.498, 25.312], [-18.621, 4.975, 25.312], [-22.604, 6.993, 25.312], [-21.276, 4.471, 25.312]]}, "structure_relaxed_by_DFT": {"cell_angstrom": [[0.0, 5.549, 0.0], [-14.604, 0.0, 0.0], [0.0, 0.0, 30.812]], "elements": ["O", "O", "O", "O", "O", "O", "Nb", "Nb", "Nb", "Nb", "Nb", "Nb", "O", "O", "O", "O", "O", "O", "O", "O", "O", "O", "O", "O", "O", "O", "O", "O", "O", "O", "Nb", "Nb", "Nb", "Nb", "Nb", "Nb", "O", "O", "O", "O", "O", "O", "O", "O", "O", "O", "O", "O", "Nb", "Nb", "Nb", "Nb", "Nb", "Nb", "O", "O", "O", "O", "O", "O", "O", "O", "O", "O", "O", "O", "O", "O", "O", "O", "O", "O", "Nb", "Nb", "Nb", "Nb", "Nb", "Nb", "O", "O", "O", "O", "O", "O", "W", "W", "W", "W", "W", "W", "W", "W", "W", "W", "W", "W", "W", "W", "W", "W", "W", "W", "W", "W", "W", "W", "W", "W", "W", "W", "W", "W", "W", "W", "W", "W", "W", "W", "W", "W", "W", "W", "W", "W", "W", "W", "W", "W"], "positions_angstrom": [[-5.029, 3.456, 5.5], [-0.161, 3.456, 5.5], [-9.897, 3.456, 5.5], [-9.573, 0.683, 5.501], [-4.705, 0.683, 5.501], [-14.441, 0.683, 5.501], [-8.656, 4.612, 6.29], [-3.788, 4.612, 6.29], [-13.524, 4.612, 6.29], [-5.95, 1.837, 6.291], [-1.082, 1.837, 6.291], [-10.818, 1.837, 6.291], [-7.414, 3.198, 6.31], [-2.546, 3.198, 6.31], [-12.282, 3.198, 6.31], [-7.188, 0.423, 6.31], [-2.32, 0.423, 6.31], [-12.056, 0.423, 6.31], [-5.371, 1.952, 8.089], [-0.503, 1.952, 8.089], [-10.239, 1.952, 8.089], [-9.233, 4.726, 8.088], [-4.365, 4.726, 8.088], [-14.102, 4.726, 8.088], [-7.579, 1.088, 9.42], [-2.711, 1.088, 9.42], [-12.448, 1.088, 9.42], [-7.025, 3.862, 9.42], [-2.157, 3.862, 9.42], [-11.893, 3.862, 9.42], [-6.05, 2.398, 9.815], [-1.182, 2.398, 9.815], [-10.918, 2.398, 9.815], [-8.554, 5.172, 9.814], [-3.686, 5.172, 9.814], [-13.422, 5.172, 9.814], [-5.218, 0.518, 10.628], [-0.35, 0.518, 10.628], [-10.087, 0.518, 10.628], [-9.386, 3.292, 10.628], [-4.518, 3.292, 10.628], [-14.254, 3.292, 10.628], [-6.928, 2.222, 11.751], [-2.066, 2.225, 11.739], [-11.831, 2.22, 11.688], [-7.649, 5.014, 11.756], [-2.76, 5.011, 11.742], [-12.531, 5.019, 11.689], [-6.159, 0.383, 12.644], [-1.242, 0.354, 12.567], [-10.988, 0.356, 12.541], [-8.47, 3.151, 12.567], [-3.641, 3.128, 12.489], [-13.352, 3.124, 12.439], [-5.121, 4.449, 12.99], [-0.235, 4.435, 12.934], [-10.048, 4.416, 12.877], [-9.482, 1.68, 12.898], [-4.569, 1.653, 12.898], [-14.302, 1.652, 12.913], [-7.911, 3.575, 14.296], [-2.941, 3.45, 14.266], [-12.461, 3.658, 14.087], [-6.636, 0.841, 14.39], [-1.774, 0.589, 14.404], [-11.633, 0.848, 14.275], [-9.213, 5.651, 15.118], [-4.272, 6.014, 15.462], [-14.01, 5.058, 16.489], [-4.785, 3.088, 16.428], [-0.062, 2.512, 15.417], [-9.87, 2.621, 16.468], [-8.574, 4.103, 16.123], [-3.505, 4.386, 15.784], [-13.086, 3.495, 15.826], [-5.873, 1.401, 16.188], [-0.739, 0.856, 16.053], [-10.664, 0.866, 15.98], [-7.235, 2.784, 16.61], [-2.138, 1.638, 17.15], [-12.405, 1.907, 16.584], [-7.277, 5.53, 16.928], [-1.811, 4.559, 16.59], [-11.516, 4.722, 16.501], [-12.682, 7.575, 18.574], [-11.281, 4.969, 18.519], [-9.947, 8.023, 18.56], [-15.302, 7.145, 18.742], [-13.98, 4.62, 18.581], [-18.005, 6.531, 18.654], [-16.641, 4.107, 18.562], [-20.597, 5.87, 18.622], [-19.268, 8.975, 18.518], [-23.275, 5.506, 18.609], [-21.918, 8.418, 18.643], [-11.978, 9.047, 20.755], [-10.659, 6.513, 20.753], [-9.331, 3.975, 20.765], [-14.632, 8.586, 20.801], [-13.298, 6.015, 20.771], [-17.322, 8.03, 20.781], [-15.977, 5.51, 20.781], [-19.952, 7.506, 20.795], [-18.631, 4.992, 20.779], [-22.6, 6.98, 20.782], [-21.28, 4.439, 20.789], [-12.648, 7.519, 22.975], [-11.32, 4.997, 22.975], [-9.993, 8.024, 22.975], [-15.304, 7.015, 22.975], [-13.976, 4.493, 22.975], [-17.959, 6.51, 22.975], [-16.631, 3.988, 22.975], [-20.614, 6.006, 22.975], [-19.286, 9.032, 22.975], [-23.27, 5.501, 22.975], [-21.942, 8.528, 22.975], [-11.984, 9.032, 25.211], [-10.657, 6.51, 25.211], [-9.329, 3.988, 25.211], [-14.64, 8.528, 25.211], [-13.312, 6.006, 25.211], [-17.295, 8.024, 25.211], [-15.967, 5.502, 25.211], [-19.95, 7.519, 25.211], [-18.623, 4.997, 25.211], [-22.606, 7.015, 25.211], [-21.278, 4.493, 25.211]]}, "notes_on_the_results": {"warnings": ["The ceramic itself would cleave for less than the work of adhesion, at 2.34 J/m²."]}, "run_times": ["search of a film's placings with PET-MAD (128 atoms): 93 s on 16 vCPUs (Intel Xeon).", "r²SCAN+rVV10 relaxation of a slab, 5 runs (44 to 128 atoms): 40 to 1,239 s each on 16 vCPUs (AMD EPYC, Intel Xeon).", "r²SCAN+rVV10 levels of a slab (128 atoms): 107 s on 16 vCPUs (AMD EPYC)."]}